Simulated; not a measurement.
{"formula": "Cu2AlGeTe4", "space_group": "I-42m", "property": "relaxed structure and formation energy", "method": {"name": "r²SCAN+rVV10", "program": "dft"}, "notes": ["A learned potential took the relaxation's first steps, and DFT finished it. No distortion of lower symmetry was looked for, except any that an order of spins or orbitals brings, so the crystal may be unstable against one.", "The values with spin–orbit coupling rest on a further run, with no atom moved. All the others leave it out.", "The hull is built from a list of measured and predicted phases of these elements, in the same method. Most of those were relaxed by a learned potential and then loosely by DFT, which in a few left the potential's cell as it was.", "In our tests the cohesive energies of 22 transition metals missed by 0.4 eV per atom on average, and a compound carries its elements' errors in proportion.", "The states at the Fermi level are averaged over about 0.1 eV.", "The formation energy is relative to fcc Cu, fcc Al, diamond Ge and trigonal Te.", "Our list of phases has no other structure of this formula, so none was compared."], "values": {"formation_energy_eV_per_atom": -0.178, "energy_above_hull_meV_per_atom": 71, "cohesive_energy_eV_per_atom": 3.44, "band_gap_eV": 0.0, "states_at_fermi_level_per_eV_per_atom": 0.33, "unenhanced_sommerfeld_coefficient_mJ_per_K2_per_mol_of_atoms": 0.78, "density_g_per_cm3": 5.49, "volume_Å3_per_atom": 27.85, "magnetic_order": "none", "formation_energy_with_spin_orbit_eV_per_atom": -0.17, "band_gap_with_spin_orbit_eV": 0.0, "states_at_fermi_level_with_spin_orbit_per_eV_per_atom": 0.35, "dimensions_of_bonding": 3, "is_polar": false, "nearest_neighbours_Å": {"Cu–Te": 2.56, "Al–Te": 2.63, "Ge–Te": 2.77}, "neighbours": {"Cu": "4 Te at 2.56 Å [CuTe₄ tetrahedron, angles 107 to 115°]", "Al": "4 Te at 2.63 Å [AlTe₄ tetrahedron, angles 103 to 113°]", "Ge": "4 Te at 2.77 Å [GeTe₄ tetrahedron]", "Te": "2 Cu at 2.56 Å, 1 Al at 2.63 Å and 1 Ge at 2.77 Å"}, "lowest_mixture_of_other_formulas": [{"formula": "CuAlTe2", "space_group": "I-42d", "share_of_atoms": 0.5, "formation_energy_eV_per_atom": -0.398, "structure_is_from": "the Materials Project"}, {"formula": "Cu3GeTe4", "space_group": "I-42m", "share_of_atoms": 0.333, "formation_energy_eV_per_atom": -0.117, "structure_is_by_analogy": true}, {"formula": "GeTe", "space_group": "R-3m", "share_of_atoms": 0.167, "formation_energy_eV_per_atom": -0.069, "structure_is_from": "Alexandria"}], "energy_above_that_mixture_meV_per_atom": 71}, "structure": {"cell": {"a": 6.08, "c": 12.052}, "sites": [["Cu", "4d", 0, 0.5, 0.25], ["Al", "2a", 0, 0, 0], ["Ge", "2b", 0, 0, 0.5], ["Te", "8i", 0.2394, 0.2394, 0.1352]], "relaxed_in": "r²SCAN+rVV10", "before_relaxation": {"source": "a calculated one from the Alexandria database", "space_group": "I-42m", "cell": {"a": 6.171, "c": 12.202}, "sites": [["Cu", "4d", 0, 0.5, 0.25], ["Al", "2a", 0, 0, 0], ["Ge", "2b", 0, 0, 0.5], ["Te", "8i", 0.2389, 0.2389, 0.1354]]}}, "notes_on_the_results": {"notes": ["Through its 4 Te, Cu shares corners with 4 Cu (Cu–Te–Cu 114°), 4 Al and 4 Ge. Through its 4 Te, Al shares corners with 8 Cu and 4 Ge. Through its 4 Te, Ge shares corners with 8 Cu and 4 Al.", "No lower state came from starting with parallel spins."], "on_the_method": {"known_error": "On compounds with a large volume per atom in our tests, it missed measured formation enthalpies by 0.06 eV per atom and volumes by 1.7% on average. Its competing phases and elements may have used any of our builds. Put on one zero, their energies agreed within 0.13 meV per atom in nine of ten, but about one magnetic run in fifty ended in another state."}}, "run_times": {"relaxation_and_ground_state": ["The learned potential PET-MAD, first guess at the structure, which DFT may not use (8 atoms): 14 s on 4 vCPUs (AMD EPYC).", "r²SCAN+rVV10 single point, 5 runs (8 atoms): from 11 s (147 k-points, light settings) to 22 s (392 k-points) on 4 vCPUs (AMD EPYC), summing to 79 s.", "r²SCAN+rVV10 relaxation (8 atoms, 200 k-points, 5 steps): 8 s on 16 vCPUs (AMD EPYC).", "r²SCAN+rVV10 single point with band energies (8 atoms, 200 k-points, bands at 112 k-points): 15 s on 16 vCPUs (AMD EPYC).", "r²SCAN+rVV10 single point with density of states (8 atoms, 75 k-points, 600-point k-mesh for the density of states): 18 s on 4 vCPUs (AMD EPYC).", "r²SCAN+rVV10+SOC single point with density of states (8 atoms, 75 k-points, 600-point k-mesh for the density of states): 20 s on 16 vCPUs (AMD EPYC).", "Together these used 19 vCPU-minutes."]}}